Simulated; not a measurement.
{"material": "amorphous Ge₄₉Sb₁₅S₃₆", "family": "infrared chalcogenide glasses", "design": {"base": "Ge", "second": "Sb", "second_percent": 15, "third": "S", "third_percent": 36, "fourth": null, "fourth_percent": 0}, "nominal_atomic_percent": {"Ge": 49.0, "S": 36.0, "Sb": 15.0}, "method": "One cell of this glass, which learned potentials quenched from the melt and DFT then relaxed. One cell's values scatter about the glass's. The melts were cooled under a load, which was chosen to bring six trial glasses near their measured densities. So fast a quench leaves more disorder than a real glass has, and the composition may really crystallise or unmix. VASP then calculated the cells in r²SCAN+rVV10 at one k-point, without spin. A cell counts as relaxed if no force is over 0.15 eV/Å. A learned potential proposes how the ions follow a strain or a field, and directions in which it slides are pinned. That can leave one cell's modulus a fifth too high. The moduli are Voigt's averages, an upper bound. Neighbours are counted within 0.4 Å of the sum of their covalent radii but not across four-membered rings, and their means are over the atoms. The mean bond length averages each kind of bond's median. The formation energy is from the elements' crystals and molecules, whose runs had their own cutoff and k-meshes, with no correction. The electrons' responses are plain r²SCAN's. The spectrum is of independent electrons on a finer mesh, with the empty bands raised by HSE06's shift. Tauc's line is fitted where α is 100,000 to 400,000 per cm. The index is at 1550 nm, from that spectrum alone. The index leaves out the defects' absorption, below the Tauc gap or under 0.25 eV in r²SCAN. A nearly gapless cell's index can be a fifth from the others'.", "check_against_measurements": {"summary": "Against measurements on chalcogenide films and glasses, this method's mean error, and its root-mean-square error in a change, were: density 3% low and 4% (32 cases, and 1 with no value); Young's modulus 14% low and 20% (32 cases); index 7% high and 11% (18 cases); dielectric constant κ 4% high and 24% (8 cases, and 2 with no value); Tauc gap 22% low and 29% (27 cases). Over amorphous materials of all sorts, they were 1% high and 2% for 50 bond lengths, and 1% high and 13% for 53 coordination numbers. Between like materials the Tauc gap did no better than predicting no change. There were too few cases to judge dielectric constant κ. No formation energy or thermal conductivity was compared.", "properties": {"density": {"bar": "met", "least_change_taken_as_resolved": "10%"}, "Young's modulus": {"bar": "missed, with an error in a change of 20%, against a bar of 13% and 44% for predicting no change", "least_change_taken_as_resolved": "22%"}, "refractive index": {"bar": "missed, with an error in a change of 11%, against a bar of 3.5% and 22% for predicting no change", "least_change_taken_as_resolved": "13%"}, "mean bond length": {"bar": "missed, with an error in a change of 2.7% among films, against a bar of 2% and 22% for predicting no change", "least_change_taken_as_resolved": "4%"}, "mean coordination number": {"bar": "missed, with an error in a change of 13% (15% among films), against a bar of 10% and 69% for predicting no change", "least_change_taken_as_resolved": "17%"}}, "failed": {"Tauc gap, between like materials": "an error in a change of 29%, against a bar of 9% and 24% for predicting no change"}}, "atoms_in_the_cell": {"Ge": 50, "S": 37, "Sb": 16}, "density_g_per_cm3": 4.486, "youngs_modulus_gpa": 45.392, "mean_coordination": 3.165, "mean_bond_length_angstrom": 2.48, "formation_energy_ev_per_atom": -0.064, "refractive_index": 4.559, "tauc_gap_ev": 0.36, "bulk_modulus_gpa": 30.207, "shear_modulus_gpa": 18.163, "electronic_dielectric_constant": 18.002, "hse06_gap_between_levels_at_gamma_ev": 0.67, "failures": [], "structure_from_the_learned_potential": {"cubic_cell_side_angstrom": 13.558, "positions_angstrom": {"Ge": [[7.435, 5.537, 1.17], [9.847, 0.275, 10.816], [1.48, 9.464, 2.68], [12.533, 10.163, 13.486], [5.837, 7.187, 6.389], [0.132, 5.117, 11.786], [6.282, 12.633, 10.377], [3.547, 7.71, 4.831], [3.955, 4.303, 6.897], [8.931, 12.028, 3.157], [1.951, 7.972, 10.66], [6.004, 0.04, 1.579], [6.747, 4.981, 4.578], [12.563, 9.486, 11.058], [8.853, 9.669, 3.912], [0.72, 1.518, 2.58], [7.591, 0.857, 11.55], [11.167, 7.458, 10.967], [9.771, 11.443, 10.362], [9.451, 4.657, 2.304], [3.11, 12.599, 8.107], [12.908, 4.368, 0.522], [2.544, 2.846, 8.453], [5.292, 11.064, 4.554], [7.981, 1.042, 0.442], [10.166, 0.972, 8.473], [3.159, 11.244, 3.15], [11.461, 12.335, 0.464], [2.098, 4.449, 10.393], [3.544, 8.333, 0.075], [10.081, 5.878, 4.402], [6.741, 2.555, 9.999], [3.97, 10.604, 6.729], [0.542, 1.266, 8.884], [3.886, 13.228, 10.4], [11.466, 8.226, 1.145], [4.449, 4.371, 0.478], [3.169, 4.121, 3.677], [5.454, 8.489, 10.174], [13.171, 11.49, 5.197], [13.074, 6.458, 2.007], [11.628, 0.724, 12.458], [9.769, 8.05, 5.575], [3.446, 0.675, 4.691], [13.389, 7.385, 6.057], [9.274, 6.242, 8.555], [8.727, 9.931, 12.12], [12.616, 3.832, 6.172], [4.306, 2.095, 10.046], [9.462, 2.224, 5.053]], "S": [[11.978, 11.344, 10.032], [8.029, 3.174, 3.437], [0.812, 7.216, 12.44], [5.052, 3.299, 5.099], [12.389, 5.931, 4.173], [10.143, 4.283, 6.106], [10.603, 6.857, 13.096], [4.783, 6.474, 12.776], [9.263, 8.086, 9.987], [2.602, 5.61, 5.593], [2.321, 9.118, 6.245], [1.124, 10.322, 0.579], [1.876, 12.341, 4.727], [1.216, 3.262, 1.16], [6.637, 3.679, 0.131], [2.982, 6.388, 9.568], [6.634, 9.235, 4.24], [3.886, 0.841, 6.985], [3.553, 9.485, 11.201], [13.094, 9.635, 3.767], [5.479, 9.306, 7.886], [11.466, 8.523, 6.897], [5.259, 9.56, 1.121], [0.576, 9.163, 9.461], [9.353, 8.364, 2.085], [8.074, 7.647, 7.054], [12.123, 2.229, 8.109], [10.657, 12.882, 7.027], [13.284, 5.514, 7.624], [3.534, 3.337, 11.823], [1.756, 2.369, 4.603], [5.778, 5.938, 2.694], [0.839, 12.757, 8.029], [5.592, 5.414, 7.937], [4.177, 1.358, 1.364], [9.739, 4.021, 11.381], [6.694, 10.448, 11.03]], "Sb": [[6.737, 13.319, 4.164], [0.455, 1.602, 11.57], [2.564, 12.983, 1.021], [2.144, 6.961, 2.383], [7.691, 5.015, 10.529], [11.62, 2.063, 3.162], [7.773, 1.893, 7.6], [11.543, 12.802, 3.15], [8.825, 11.984, 0.473], [1.694, 12.627, 11.769], [4.99, 11.683, 13.538], [6.768, 12.741, 7.728], [7.191, 7.145, 12.614], [11.691, 5.047, 9.876], [9.124, 11.115, 7.778], [10.653, 2.739, 0.516]]}}, "structure_relaxed_by_dft": {"cubic_cell_side_angstrom": 13.58, "positions_angstrom": {"Ge": [[7.43, 5.582, 1.225], [9.845, 0.284, 10.835], [1.46, 9.412, 2.611], [12.498, 10.2, 13.574], [5.784, 7.328, 6.377], [0.119, 5.175, 11.876], [6.231, 12.662, 10.486], [3.482, 7.678, 4.594], [3.879, 4.378, 6.829], [8.99, 12.077, 3.262], [1.991, 8.028, 10.729], [6.148, 0.256, 1.797], [6.727, 4.908, 4.574], [12.589, 9.584, 11.146], [8.907, 9.691, 3.965], [0.655, 1.409, 2.468], [7.581, 0.857, 11.627], [11.233, 7.53, 11.054], [9.783, 11.494, 10.363], [9.457, 4.667, 2.305], [3.028, 12.653, 8.127], [12.877, 4.274, 0.534], [2.553, 2.898, 8.456], [5.312, 10.981, 4.467], [8.098, 1.053, 0.495], [10.168, 1.027, 8.487], [3.189, 11.17, 3.054], [11.413, 12.359, 0.54], [2.046, 4.503, 10.421], [3.704, 8.571, 0.072], [10.021, 5.837, 4.453], [6.752, 2.599, 10.069], [3.917, 10.692, 6.683], [0.531, 1.362, 8.905], [3.83, 13.295, 10.421], [11.495, 8.21, 1.188], [4.458, 4.47, 0.477], [3.216, 3.908, 3.541], [5.463, 8.466, 10.205], [0.34, 10.615, 5.774], [13.052, 6.381, 2.023], [11.624, 0.686, 12.505], [9.757, 8.017, 5.636], [3.447, 0.536, 4.698], [13.399, 7.212, 6.04], [9.258, 6.304, 8.583], [8.727, 9.96, 12.106], [12.593, 3.653, 6.084], [4.309, 2.149, 10.067], [9.408, 2.162, 5.018]], "S": [[11.975, 11.315, 9.922], [7.996, 3.184, 3.413], [0.9, 7.271, 12.53], [5.008, 3.246, 5.132], [12.347, 5.885, 4.19], [10.145, 4.232, 6.12], [10.614, 6.843, 13.143], [4.813, 6.608, 12.765], [9.345, 8.162, 10.015], [2.601, 5.596, 5.388], [2.24, 9.122, 6.24], [1.062, 10.447, 0.614], [1.861, 12.245, 4.625], [1.232, 3.167, 1.085], [6.643, 3.767, 0.099], [2.948, 6.435, 9.559], [6.683, 9.162, 4.188], [3.796, 0.885, 7.004], [3.618, 9.539, 11.271], [13.14, 9.603, 3.79], [5.28, 9.258, 7.889], [11.483, 8.33, 6.973], [5.558, 9.768, 0.919], [0.596, 9.243, 9.558], [9.377, 8.481, 2.062], [8.038, 7.735, 7.147], [12.088, 2.338, 8.22], [10.672, 12.938, 7.048], [13.412, 5.316, 7.479], [3.514, 3.374, 11.836], [1.729, 2.196, 4.475], [5.687, 5.909, 2.684], [0.756, 12.922, 7.942], [5.55, 5.446, 7.859], [4.328, 1.592, 1.697], [9.764, 4.057, 11.225], [6.805, 10.428, 10.729]], "Sb": [[6.797, 13.257, 4.37], [0.409, 1.63, 11.609], [2.776, 13.162, 1.036], [2.099, 6.893, 2.239], [7.644, 5.117, 10.521], [11.525, 1.996, 3.085], [7.74, 1.994, 7.636], [11.622, 12.733, 3.247], [8.787, 11.969, 0.564], [1.648, 12.691, 11.851], [5.3, 12.028, 13.568], [6.734, 12.866, 7.761], [7.228, 7.231, 12.705], [11.743, 5.146, 9.923], [9.092, 11.212, 7.791], [10.51, 2.659, 0.439]]}}, "run_times": ["melt and quench on a learned NEP in LAMMPS, and an anneal on PET-MAD-S 1.6, 6 runs (97 to 103 atoms): 813 to 1,498 s each on 4 vCPUs (AMD EPYC, Intel Xeon).", "r²SCAN+rVV10 relaxation in VASP, 6 runs (97 to 103 atoms): 538 to 1,051 s each on 16 vCPUs (AMD EPYC).", "r²SCAN response to a field in VASP, with no result, 2 runs: 141 to 2,929 s each on 16 vCPUs (AMD EPYC, Intel Xeon).", "r²SCAN+rVV10 elastic constants in VASP, 6 runs (97 to 103 atoms): 567 to 1,402 s each on 16 vCPUs (AMD EPYC, Intel Xeon).", "HSE06 levels in VASP, 4 runs (97 to 103 atoms): 160 to 180 s each on 16 vCPUs (AMD EPYC).", "r²SCAN optical spectrum in VASP, 4 runs (97 to 103 atoms): 353 to 714 s each on 16 vCPUs (AMD EPYC, Intel Xeon).", "r²SCAN response to a field in VASP, 2 runs (103 atoms): 1,772 to 3,643 s each on 16 vCPUs (AMD EPYC, Intel Xeon).", "r²SCAN+rVV10 force constants in VASP, 2 runs (103 atoms): 674 to 685 s each on 16 vCPUs (AMD EPYC, Intel Xeon)."]}